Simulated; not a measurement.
{"formula": "Cu2Al2TeSe3", "space_group": "C2", "property": "point defect", "of": {"defect": "Cu vacancy"}, "method": {"name": "HSE06 supercell at one k-point, with the atoms held where r²SCAN left them after a search in PBEsol, and corrected for its size", "program": "VASP 6.6.1, with our DFT code for the band gap and the permittivities, and pydefect 0.10.1 for the correction", "known_error": "This sort of defect wasn't checked systematically, but donors' levels deeper than 0.1 eV were 0.3 eV from measured ones on average, and anion vacancies' 0.5 eV."}, "notes": ["Charges from +1 to −1 were calculated, in a supercell of 48 atoms whose images lie 10.7 Å apart. There, at one mean-value k-point, away from Γ, VASP relaxed six defect structures with PBEsol, and then, with r²SCAN, the best at each charge that the defect held. A relaxation stops, often at its first step in the second functional, once it is predicted to gain under 4 meV more in the first or 8 meV in the second, and that gain is counted. One that runs out of steps may have up to 50 meV left. The size correction (after Kumagai and Oba) uses a static permittivity of 9.1 to 9.6 by axis.", "A shallow level's depth isn't the hybrid's own, since the model takes its mass and permittivity from the study in r²SCAN.", "The remaining notes are on the crystal's structure and ground state.", "r²SCAN puts Cu's and Ag's filled d levels too high, so such a compound's gap is typically 0.6 to 1.1 eV too narrow, and can close."], "caution": "Some of these results are doubtful; see the notes after them.", "structure": {"cell": {"a": 12.59, "b": 5.707, "c": 5.71, "beta": 116.33}, "sites": [["Cu", "4c", 0.1308, 0, 0.8678], ["Al", "4c", 0.1294, 0.5241, 0.3908], ["Te", "2a", 0, 0.2559, 0], ["Se", "2b", 0, 0.7636, 0.5], ["Se", "4c", 0.25, 0.2647, 0.746]], "relaxed_in": "r²SCAN", "starting_structure": "a calculated one from the Open Quantum Materials Database"}, "values": {"host_band_gap_eV": 2.09, "stable_charges": [0, -1], "transition_levels": [{"charges": "0/-1", "above_valence_band_eV": 0.08, "below_conduction_band_eV": 2.01, "kind": "shallow acceptor"}]}, "ground_state": {"method": "r²SCAN", "program": "our DFT code", "energy_above_hull_meV_per_atom": 16, "magnetic_order": "none"}, "notes_on_the_results": {"notes": ["VASP then ran HSE06 on two of the defect's structures and on the perfect cell, with the atoms held. Those are the states that were stable in r²SCAN or might become so, and the hybrid hasn't tested any other charge. The valence-band top is the perfect cell's highest level, moved by r²SCAN's step from its k-point to the true top, and the gap of 2.1 eV is HSE06's by our DFT code. These values leave out spin–orbit coupling, which narrows the ground state's gap by 0.04 eV.", "As the Fermi level rises through the gap, the defect's charge goes from 0 to −1. (0/−1) is shallow: no deeper state of its hole was found, and a hydrogen-like model with a calculated band mass of 0.53 free-electron masses binds it by roughly 0.083 eV. No positive state was found to be stable in the gap.", "Counting from the valence-band top, the study from r²SCAN's energies, in the same gap, has (0/−1) shallow, about 0.083 eV from the valence-band top by a hydrogen-like model.", "At a charge of −1, its 3 nearest Se (at first 2.44 Å away) move about 0.05 Å inwards, and its nearest Te (at first 2.55 Å away) moves about 0.2 Å inwards.", "In HSE06 some of the charge is in a band at a charge of 0, so that state is left out.", "These further numbers aren't settled. A state at a charge of 0 isn't counted, since some of the charge is in a band. If it is counted, then by HSE06's own states, at 0 and −1, (0/−1) lies 0.10 eV above the valence-band top. The energy of so spread a hole depends on the cell. At its one k-point, the perfect crystal's highest filled level lies 0.17 eV below the valence-band top, and the hole gains up to 0.12 eV by exchange with itself."]}, "run_times": {"this_property": ["Our DFT code, r²SCAN single point (8 atoms, 48 k-points): 7 s on 4 vCPUs (Intel Xeon 6975P-C).", "Our DFT code, HSE06 single point with band energies (8 atoms, 75 k-points, bands at 2 k-points): 97 s on 16 vCPUs (AMD EPYC).", "Our DFT code, r²SCAN single point with band energies (8 atoms, 5×5×5 k-mesh, bands at 4 k-points): 20 s on 4 vCPUs (AMD EPYC).", "Our DFT code, r²SCAN DFPT Γ-point phonons, permittivity and Born charges with their ground state (8 atoms, 128 k-points, further k-points of its own for the field's response): 79 s on 16 vCPUs (AMD EPYC).", "pydefect, finite-size charge corrections, 6 runs: 2 s each on 4 vCPUs (AMD EPYC), summing to 12 s.", "Its runs, timed or not, include those on the perfect crystal, and the semilocal search for the defect's structures."]}}